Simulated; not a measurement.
{"formula": "Bi4Se2S", "space_group": "R-3m", "property": "band gap", "method": {"name": "HSE06, without phonons or spin–orbit coupling, but for the values that name the coupling", "program": "dft", "known_error": "In our tests HSE06 closed several narrow gaps, of up to 0.3 eV, and an optical one of 0.75 eV. A zero can also be false where the real crystal has a lower symmetry."}, "notes": ["The calculation keeps the crystal's symmetry, so it could miss a gap that needs orbitals or charges to order, or atoms to pair."], "caution": "The crystal's structure or ground state is in some doubt; see the notes after the results.", "values": {"band_gap_eV": 0.0, "band_gap_with_spin_orbit_eV": 0.0}, "structure": {"cell": {"a": 4.229, "c": 40.574}, "sites": [["Bi", "6c", 0, 0, 0.1452], ["Bi", "6c", 0, 0, 0.2907], ["Se", "6c", 0, 0, 0.4136], ["S", "3a", 0, 0, 0]], "relaxed_in": "r²SCAN+rVV10", "starting_structure": "a calculated one, made by putting other elements into a structure from the Materials Project or the Crystallography Open Database and relaxing it with the learned potential PET-OMat"}, "ground_state": {"method": "r²SCAN+rVV10", "program": "dft", "energy_above_hull_meV_per_atom": 11, "band_gap_eV": 0.0, "band_gap_with_spin_orbit_eV": 0.0, "magnetic_order": "none"}, "notes_on_the_results": {"notes": ["The valence and conduction bands overlap, by at least 0.12 eV.", "When HSE06 is made self-consistent with spin–orbit coupling, any gap is still under 0.05 eV.", "The remaining notes are on the crystal's structure and ground state.", "The ground state's bands, in r²SCAN+rVV10, touch or overlap only slightly, and that functional can close a real gap."]}, "run_times": {"this_property": ["HSE06 single point with band energies (7 atoms, 100 k-points, bands at 6 k-points): 26 s on 16 vCPUs (AMD EPYC).", "HSE06+SOC single point with band energies (7 atoms, 100 k-points, bands at 4 k-points): 4.4 min on 32 vCPUs (AMD EPYC).", "Together these used 2.4 vCPU-hours."]}}